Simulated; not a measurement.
{"formula": "CaSnB2S6", "space_group": "R-3", "property": "Mössbauer parameters", "of": {"nucleus": "119Sn"}, "method": {"name": "r²SCAN", "program": "dft", "known_error": "In our tests its isomer shifts missed 27 measured ones by 0.12 mm/s on average, and its splittings were typically a quarter off, and too large for tin(II)."}, "notes": ["The parameters are for atoms at rest. Velocities are for the γ ray of 23.87 keV. The splitting has the sign of eQVzz, for the excited level's tabulated quadrupole moment Q of −132 mb (Stone, IAEA, INDC(NDS)-0833, 2021).", "The isomer shift is against CaSnO₃ or SnO₂, from the density at the nucleus by a straight line that is fitted to the measured shifts of 27 sites. How well it ranks similar crystals hasn't been tested.", "Spin–orbit coupling is left out, which can move the gradients at and beside Sn. In our tests it moved some heavy elements' by next to nothing, and Bi's in Bi₂Se₃ by over half.", "The remaining notes are on the crystal's structure and ground state.", "The gap in r²SCAN is typically 20 to 30% too narrow, by our tests."], "values": {"sites": {"Sn": {"isomer_shift_mm_per_s": 1.27, "quadrupole_splitting_mm_per_s": 0.01, "Vzz_1e21_V_per_m2": -0.078, "asymmetry": 0, "Vzz_axis": "along c"}}}, "structure": {"cell": {"a": 6.062, "c": 19.936}, "sites": [["Ca", "3a", 0, 0, 0], ["Sn", "3b", 0, 0, 0.5], ["B", "6c", 0, 0, 0.2381], ["S", "18f", 0.0118, 0.3039, 0.2429]], "relaxed_in": "r²SCAN", "starting_structure": "a calculated one from the Open Quantum Materials Database"}, "ground_state": {"method": "r²SCAN", "program": "dft", "energy_above_hull_meV_per_atom": 74, "magnetic_order": "none"}, "notes_on_the_results": {"notes": ["By Löwdin's projections, Sn's valence shell holds 1.21 s and 1.93 p electrons, of which the p orbital along the axis of Vzz holds 0.65 electrons, and the two across it 0.64 each on average. These counts move charge from anions to cations, so they compare only between sites with like neighbours, and to about 0.03 electron. In our tests an imbalance of under 0.2 electron followed the gradient poorly. In a few test crystals an s electron was worth about +3.6 mm/s of shift, and a p electron −0.4."]}, "run_times": {"this_property": ["r²SCAN single point with electric field gradients (10 atoms, 196 k-points): 8 s on 4 vCPUs (AMD EPYC).", "r²SCAN single point (10 atoms, 196 k-points): 9 s on 4 vCPUs (AMD EPYC).", "Together these used 68 vCPU-seconds."]}}